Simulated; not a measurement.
{"subject": "Diffusion of Cu in place of Ru, with one Ru vacancy, along the Σ5 (310)[001] symmetric tilt boundary of RuAl (CsCl type)", "series": ["Vacancies, alone or with a guest, diffusing along the Σ5 (310)[001] symmetric tilt boundary of RuAl (CsCl type), in which the moving element changes", "Diffusion of Cu in place of Ru, with one Ru vacancy, along grain boundaries of RuAl (CsCl type), in which the boundary changes"], "method": "Plane-wave PAW r²SCAN, at a cutoff of 450 eV, with no spin–orbit coupling, zero-point energy, tunnelling or entropy. The periodic cell has 156 sites and one defect, 8.9 Å from its images. Its size is fixed, as are the atoms at its second boundary, 12.5 Å away. The perfect crystal's cell has 128 sites, and meshes that are about as dense. The perfect crystal's lowest form was also relaxed in r²SCAN in a cell of 432 sites. That changes its lowest energy by -0.15 eV in r²SCAN, and the segregation energies count from there. PBEsol and RPBE take r²SCAN's change. The perfect crystal's barriers are still the smaller cell's. A learned potential proposed the defect's forms and the hops between them, some of several atoms at once, within about 4.5 Å of the boundary. An optimiser of ours then relaxed on r²SCAN's forces the forms that might be lowest, and the forms and saddles of the lowest routes, aiming at 0.03 eV/Å, on 4 k-points and with a Gaussian smearing of 0.25 eV. Those runs had no spin. It passed by those of the host's hops that the potential, corrected by the case's DFT results, put about 0.3 eV or more under their route's top. Hops in which atoms pass from site to site in a ring round the cell, or that take an antisite about half its width from the rest of the defect, were left out. Each relaxed hop was traced from end to end, in steps that move no atom by more than about 1 Å, so a short one may have no points but its ends and its top. No frequencies were calculated. Each energy is a single point on 26 k-points, with a search for lower electronic states, extrapolated from a smearing of 0.15 eV. There the program solves a few k-points and interpolates to the rest, and the search's trials take a coarser mesh. The other methods are such single points on r²SCAN's deciding structures, on 26 k-points, scaled to their own volume of RuAl: PBEsol (360 eV, lengths × 0.9975) and RPBE (360 eV, lengths × 1.0131). Lengths, charges and moments are r²SCAN's. A route is a chain of hops that carries Cu on without end, at least partly along the named direction, and its migration barrier is its highest point over that defect's lowest form. A guest and its vacancy or extra atom travel together, within about half the cell's width, so routes on which they part are left out. Of the host's atoms only Ru was sent from site to site, so forms and routes with antisites weren't sought, though any that turned up count. They could raise or lower the barrier. Each migration barrier counts from the lowest state in its own cell, so where the boundary binds the mover it can have a higher one than the crystal and still carry more.", "known_errors": "In random cases without a gap, a second search, twice as hard and on another potential, changed the easiest direction's value by 0.03 eV on average (2% of the mean value), and by over 0.1 eV in 4 of 32, and the other direction's by 0.02 eV on average (1% of the mean value), and by over 0.1 eV in 3 of 32. In tests, mostly of metals' grain boundaries, a new search in a cell of about twice the area changed the easiest direction's value by 0.15 eV on average (8% of the mean value), and by over 0.1 eV in 7 of 12, and the other direction's by 0.13 eV on average (6% of the mean value), and by over 0.1 eV in 3 of 11. One ordered boundary or interface at 0 K isn't a real one, which is more disordered and has many routes. ", "lab_check": "Too few measurements could be compared to pass or fail our migration barriers in conducting compounds. The mean error of r²SCAN was 1.56 eV for 3 loosely measured activation energies of guests in films of TiN (205% of their size, with all of ours too high). Such measurements disagree widely, and a film may have open gaps between its grains.", "clean_boundary": {"method": "r²SCAN", "crystal": "CsCl type", "sigma": 5, "disorientation_deg": 36.87, "energy_J_m2": 1.424, "excess_volume_A": 0.25, "work_of_separation_J_m2": 3.66, "roomiest_hole_radius_A": 2.05, "roomiest_hole_radius_in_the_bulk_A": 1.67, "repeat_in_coincidence_cells": 1, "found_by": "A search of 759 trials on interatomic potentials, ranked by the learned PET-MAD, varied the grains' slide, the boundary's number of atoms and its repeat, at the crystal's composition. r²SCAN relaxed the lowest candidates, and this is the lowest of those that ended soundly, or the simplest that ties with it."}, "doubts": ["Some of these results are doubtful; see the notes after them."], "in_the_perfect_crystal": [{"defect": "Cu in place of Ru, with one Ru vacancy", "searched": {"PET-MAD": {"starts": 20, "forms": 6, "paths": 9}, "r²SCAN": {"forms": 6, "paths": 5}}, "forms": [{"form": "A", "Cu": {"neighbours_A": {"Al": [2.61, 2.61, 2.61, 2.61, 2.68, 2.68, 2.68, 2.68], "Ru": [2.89, 2.9, 2.9, 2.9, 2.9]}, "next_atom_beyond_those_A": 4.17, "Voronoi_volume_A3": 14.0, "from_the_nearest_Ru_site_A": 0.07, "Bader_charge_e": -0.76}, "emptiest_Ru_site_before_it_was_emptied": {"neighbours_A": {"Al": [2.58, 2.58, 2.58, 2.58, 2.58, 2.58, 2.58, 2.58], "Ru": [2.98, 2.98, 2.98, 2.98, 2.98, 2.98]}, "next_atom_beyond_those_A": 4.22, "Voronoi_volume_A3": 13.3}, "nearest_atom_to_that_site_now_A": 2.6, "Cu_to_that_A": 3.05, "over_the_lowest_form_eV": {"r²SCAN": 0.0}}, {"form": "B", "Cu": {"neighbours_A": {"Al": [2.64, 2.64, 2.64, 2.64, 2.64, 2.64, 2.64, 2.64], "Ru": [2.93, 2.93, 2.93, 2.93, 2.93, 2.93]}, "next_atom_beyond_those_A": 4.22, "Voronoi_volume_A3": 13.7, "from_the_nearest_Ru_site_A": 0.0, "Bader_charge_e": -0.67}, "emptiest_Ru_site_before_it_was_emptied": {"neighbours_A": {"Al": [2.58, 2.58, 2.58, 2.58, 2.58, 2.58, 2.58, 2.58], "Ru": [2.98, 2.98, 2.98, 2.98, 2.98, 2.98]}, "next_atom_beyond_those_A": 4.22, "Voronoi_volume_A3": 13.3}, "nearest_atom_to_that_site_now_A": 2.58, "Cu_to_that_A": 5.97, "over_the_lowest_form_eV": {"r²SCAN": 0.04}}, {"form": "C", "Cu": {"neighbours_A": {"Al": [2.64, 2.64, 2.64, 2.64, 2.64, 2.64, 2.64, 2.64], "Ru": [2.92, 2.93, 2.93, 2.93, 2.93, 2.93]}, "next_atom_beyond_those_A": 4.22, "Voronoi_volume_A3": 13.7, "from_the_nearest_Ru_site_A": 0.0, "Bader_charge_e": -0.71}, "emptiest_Ru_site_before_it_was_emptied": {"neighbours_A": {"Al": [2.58, 2.58, 2.58, 2.58, 2.58, 2.58, 2.58, 2.58], "Ru": [2.98, 2.98, 2.98, 2.98, 2.98, 2.98]}, "next_atom_beyond_those_A": 4.22, "Voronoi_volume_A3": 13.3}, "nearest_atom_to_that_site_now_A": 2.61, "Cu_to_that_A": 7.31, "over_the_lowest_form_eV": {"r²SCAN": 0.07}}, {"form": "D", "Cu": {"neighbours_A": {"Al": [2.63, 2.63, 2.64, 2.64, 2.64, 2.64, 2.64, 2.64], "Ru": [2.91, 2.91, 2.93, 2.94, 2.94, 2.94]}, "next_atom_beyond_those_A": 4.21, "Voronoi_volume_A3": 13.7, "from_the_nearest_Ru_site_A": 0.01, "Bader_charge_e": -0.7}, "emptiest_Ru_site_before_it_was_emptied": {"neighbours_A": {"Al": [2.58, 2.58, 2.58, 2.58, 2.58, 2.58, 2.58, 2.58], "Ru": [2.98, 2.98, 2.98, 2.98, 2.98, 2.98]}, "next_atom_beyond_those_A": 4.22, "Voronoi_volume_A3": 13.3}, "nearest_atom_to_that_site_now_A": 2.58, "Cu_to_that_A": 4.21, "over_the_lowest_form_eV": {"r²SCAN": 0.08}}], "main_hops": [{"hop": 1, "between_forms": ["A", "A"], "atoms_that_move_A": [["Cu", 3.12]], "Cu_at_the_top": {"neighbours_A": {"Al": [2.37, 2.37, 2.37, 2.37]}, "next_atom_beyond_those_A": 3.28, "Voronoi_volume_A3": 17.9, "Bader_charge_e": -0.85}, "top_over_its_two_ends_eV": {"r²SCAN": [1.79, 1.79]}, "top_over_the_lowest_form_eV": {"r²SCAN": 1.79}}, {"hop": 2, "between_forms": ["one that isn't listed", "D"], "atoms_that_move_A": [["Ru", 2.99]], "Ru_at_the_top": {"neighbours_A": {"Al": [2.38, 2.38, 2.38, 2.38]}, "next_atom_beyond_those_A": 3.29, "Voronoi_volume_A3": 17.6, "Bader_charge_e": -1.58}, "top_over_the_lowest_form_eV": {"r²SCAN": 2.25}}, {"hop": 3, "between_forms": ["A", "D"], "atoms_that_move_A": [["Ru", 2.94]], "Ru_at_the_top": {"neighbours_A": {"Al": [2.37, 2.37, 2.39, 2.39]}, "next_atom_beyond_those_A": 3.24, "Voronoi_volume_A3": 17.7, "Bader_charge_e": -1.61}, "top_over_its_two_ends_eV": {"r²SCAN": [2.27, 2.19]}, "top_over_the_lowest_form_eV": {"r²SCAN": 2.27}}], "lowest_route_in_any_direction": {"hops_in_a_repeat": 7, "repeat_A": 2.98, "highest_hop": 3, "migration_barrier_eV": {"r²SCAN": 2.27, "PBEsol": 2.35, "RPBE": 2.11}}}], "at_the_boundary": [{"defect": "Cu in place of Ru, with one Ru vacancy", "searched": {"PET-MAD": {"starts": 158, "forms": 167, "paths": 788}, "r²SCAN": {"forms": 31, "paths": 24, "further_tops_looked_at": 17}}, "forms": [{"form": "A", "Cu": {"height_A": 0.57, "neighbours_A": {"Ru": [2.42, 2.72, 2.82, 2.84], "Al": [2.54, 2.54, 2.57, 2.57, 2.95, 2.95]}, "next_atom_beyond_those_A": 3.68, "Voronoi_volume_A3": 15.7, "from_the_nearest_Ru_site_A": 1.52, "Bader_charge_e": -0.52}, "emptiest_Ru_site_before_it_was_emptied": {"height_A": 0.3, "neighbours_A": {"Al": [2.41, 2.44, 2.7], "Ru": [2.57, 2.57, 2.77, 2.77, 2.98, 2.98]}, "next_atom_beyond_those_A": 3.18, "Voronoi_volume_A3": 15.1}, "nearest_atom_to_that_site_now_A": 1.52, "Cu_to_that_A": 1.52, "over_the_lowest_form_eV": {"r²SCAN": 0.0}}, {"form": "B", "Cu": {"height_A": 0.31, "neighbours_A": {"Al": [2.35, 2.41, 2.6], "Ru": [2.48, 2.62, 2.79, 2.81]}, "next_atom_beyond_those_A": 3.15, "Voronoi_volume_A3": 15.8, "from_the_nearest_Ru_site_A": 0.2, "Bader_charge_e": -0.39}, "emptiest_Ru_site_before_it_was_emptied": {"height_A": 0.3, "neighbours_A": {"Al": [2.41, 2.44, 2.7], "Ru": [2.57, 2.57, 2.77, 2.77, 2.98, 2.98]}, "next_atom_beyond_those_A": 3.18, "Voronoi_volume_A3": 15.1}, "nearest_atom_to_that_site_now_A": 2.07, "Cu_to_that_A": 3.18, "over_the_lowest_form_eV": {"r²SCAN": 0.27}}, {"form": "C", "Cu": {"height_A": 0.29, "neighbours_A": {"Al": [2.38, 2.45, 2.71], "Ru": [2.53, 2.56, 2.9, 2.92]}, "next_atom_beyond_those_A": 3.07, "Voronoi_volume_A3": 15.8, "from_the_nearest_Ru_site_A": 0.08, "Bader_charge_e": -0.3}, "emptiest_Ru_site_before_it_was_emptied": {"height_A": 2.33, "neighbours_A": {"Al": [2.45, 2.45, 2.46, 2.46, 2.55, 2.55, 2.63, 2.63]}, "next_atom_beyond_those_A": 2.91, "Voronoi_volume_A3": 12.7}, "nearest_atom_to_that_site_now_A": 2.3, "Cu_to_that_A": 4.56, "over_the_lowest_form_eV": {"r²SCAN": 0.9}}, {"form": "D", "Cu": {"height_A": 0.27, "neighbours_A": {"Al": [2.37, 2.44, 2.64], "Ru": [2.54, 2.56]}, "next_atom_beyond_those_A": 2.96, "Voronoi_volume_A3": 15.8, "from_the_nearest_Ru_site_A": 0.09, "Bader_charge_e": -0.34}, "emptiest_Ru_site_before_it_was_emptied": {"height_A": 4.49, "neighbours_A": {"Al": [2.57, 2.57, 2.57, 2.57, 2.59, 2.59, 2.59, 2.59], "Ru": [2.9, 2.93, 2.98, 2.98, 3.02, 3.06]}, "next_atom_beyond_those_A": 4.16, "Voronoi_volume_A3": 13.2}, "nearest_atom_to_that_site_now_A": 2.5, "Cu_to_that_A": 4.96, "over_the_lowest_form_eV": {"r²SCAN": 0.99}}, {"form": "E", "Cu": {"height_A": 1.6, "neighbours_A": {"Al": [2.36, 2.51, 2.62, 2.66], "Ru": [2.47, 2.48, 2.58, 2.63, 2.74]}, "next_atom_beyond_those_A": 3.16, "Voronoi_volume_A3": 13.9, "from_the_nearest_Ru_site_A": 2.2, "Bader_charge_e": -0.59}, "antisites": ["Al on Ru, 4.6 Å from the empty site", "Cu on Al, 2.4 Å from the empty site"], "element_of_the_empty_site": "Ru", "emptiest_Ru_site_before_it_was_emptied": {"height_A": 0.3, "neighbours_A": {"Al": [2.41, 2.44, 2.7], "Ru": [2.57, 2.57, 2.77, 2.77, 2.98, 2.98]}, "next_atom_beyond_those_A": 3.18, "Voronoi_volume_A3": 15.1}, "nearest_atom_to_that_site_now_A": 0.43, "Cu_to_that_A": 2.58, "host_atoms_well_off_their_sites": 1, "over_the_lowest_form_eV": {"r²SCAN": 1.06}}, {"form": "F", "Cu": {"height_A": 2.4, "neighbours_A": {"Al": [2.48, 2.49, 2.54, 2.54, 2.54, 2.56, 2.65, 2.66], "Ru": [2.76, 2.91, 2.95, 3.01]}, "next_atom_beyond_those_A": 3.52, "Voronoi_volume_A3": 13.2, "from_the_nearest_Ru_site_A": 0.08, "Bader_charge_e": -1.31}, "emptiest_Ru_site_before_it_was_emptied": {"height_A": 2.33, "neighbours_A": {"Al": [2.45, 2.45, 2.46, 2.46, 2.55, 2.55, 2.63, 2.63]}, "next_atom_beyond_those_A": 2.91, "Voronoi_volume_A3": 12.7}, "nearest_atom_to_that_site_now_A": 2.32, "Cu_to_that_A": 3.0, "over_the_lowest_form_eV": {"r²SCAN": 1.33}}, {"form": "G", "Cu": {"height_A": 2.46, "neighbours_A": {"Al": [2.44, 2.49, 2.51, 2.54, 2.55, 2.6, 2.62], "Ru": [2.6, 2.72, 2.93, 2.94, 3.06]}, "next_atom_beyond_those_A": 3.42, "Voronoi_volume_A3": 12.9, "from_the_nearest_Ru_site_A": 0.13, "Bader_charge_e": -1.04, "moment_muB": 0.01}, "antisites": ["Al on Ru, 4.6 Å from the empty site", "Ru on Al, 2.4 Å from the empty site"], "element_of_the_empty_site": "Ru", "emptiest_Ru_site_before_it_was_emptied": {"height_A": 2.33, "neighbours_A": {"Al": [2.45, 2.45, 2.46, 2.46, 2.55, 2.55, 2.63, 2.63]}, "next_atom_beyond_those_A": 2.91, "Voronoi_volume_A3": 12.7}, "nearest_atom_to_that_site_now_A": 2.16, "Cu_to_that_A": 3.02, "host_atoms_well_off_their_sites": 2, "over_the_lowest_form_eV": {"r²SCAN": 2.08}}], "main_hops": [{"hop": 1, "between_forms": ["A", "B"], "atoms_that_move_A": [["Cu", 1.71]], "Cu_at_the_top": {"height_A": 0.34, "neighbours_A": {"Al": [2.36, 2.41, 2.64], "Ru": [2.44, 2.77, 2.91]}, "next_atom_beyond_those_A": 3.07, "Voronoi_volume_A3": 16.4, "Bader_charge_e": -0.39, "moment_muB": 0.0}, "top_over_its_two_ends_eV": {"r²SCAN": [0.38, 0.1]}, "top_over_the_lowest_form_eV": {"r²SCAN": 0.38}}, {"hop": 2, "between_forms": ["D", "D"], "atoms_that_move_A": [["Ru", 2.91]], "Ru_at_the_top": {"height_A": 4.42, "neighbours_A": {"Al": [2.37, 2.39, 2.4, 2.46]}, "next_atom_beyond_those_A": 3.15, "Voronoi_volume_A3": 17.7, "Bader_charge_e": -1.49, "moment_muB": 0.0}, "top_over_its_two_ends_eV": {"r²SCAN": [1.4, 1.4]}, "top_over_the_lowest_form_eV": {"r²SCAN": 2.39}}, {"hop": 3, "between_forms": ["C", "E"], "atoms_that_move_A": [["Cu", 2.53], ["Al", 2.22]], "Cu_at_the_top": {"height_A": 1.09, "neighbours_A": {"Al": [2.16, 2.4, 2.53], "Ru": [2.37, 2.42, 2.52]}, "next_atom_beyond_those_A": 2.9, "Voronoi_volume_A3": 14.5, "Bader_charge_e": -0.91}, "top_over_its_two_ends_eV": {"r²SCAN": [2.32, 2.15]}, "top_over_the_lowest_form_eV": {"r²SCAN": 3.21}}, {"hop": 4, "between_forms": ["G", "F"], "atoms_that_move_A": [["Al", 2.4], ["Ru", 2.36]], "Al_at_the_top": {"height_A": 0.53, "neighbours_A": {"Ru": [2.38, 2.42, 2.42, 2.58, 2.67], "Al": [2.64, 2.74, 2.93, 2.99]}, "next_atom_beyond_those_A": 3.15, "Voronoi_volume_A3": 14.5, "Bader_charge_e": 1.8}, "top_over_its_two_ends_eV": {"r²SCAN": [1.77, 2.52]}, "top_over_the_lowest_form_eV": {"r²SCAN": 3.85}}], "lowest_route_along_[001]": {"hops_in_a_repeat": 7, "repeat_A": {"[001]": 2.98, "[1-30]": 0.0}, "highest_hop": 2, "migration_barrier_eV": {"r²SCAN": 2.39, "PBEsol": 2.59, "RPBE": 2.31}}, "lowest_route_along_[1-30]": {"hops_in_a_repeat": 18, "repeat_A": {"[001]": 2.98, "[1-30]": 9.43}, "highest_hop": 4, "migration_barrier_eV": {"r²SCAN": 3.85, "PBEsol": 3.56, "RPBE": 3.37}}}], "result": {"in the perfect crystal": {"migration_barrier_eV": {"r²SCAN": 2.27, "PBEsol": 2.35, "RPBE": 2.11}}, "along [001]": {"migration_barrier_eV": {"r²SCAN": 2.39, "PBEsol": 2.59, "RPBE": 2.31}}, "along [1-30]": {"migration_barrier_eV": {"r²SCAN": 3.85, "PBEsol": 3.56, "RPBE": 3.37}}, "segregation_energy_eV_negative_if_bound": {"r²SCAN": -0.73, "PBEsol": -0.87, "RPBE": -0.84}, "easiest_top_over_the_lowest_state_in_the_perfect_crystal_eV": {"r²SCAN": 1.66, "PBEsol": 1.73, "RPBE": 1.47}, "easiest_direction_less_the_perfect_crystal_eV": {"r²SCAN": 0.11, "PBEsol": 0.25, "RPBE": 0.2}, "agreement": "The methods agree on the sign. In r²SCAN, PBEsol and RPBE the migration barrier is higher along the boundary. They span 0.14 eV, or 56% of the largest.", "with_the_segregation_energy_counted": {"about": "That difference plus the segregation energy is the change in the activation energy of the flux that this defect carries, while it's dilute and in equilibrium with the perfect crystal. A strongly bound one soon fills its sites, and then gains less. Another defect may carry more.", "easiest_direction_less_the_perfect_crystal_eV": {"r²SCAN": -0.61, "PBEsol": -0.62, "RPBE": -0.64}, "agreement": "The methods agree on the sign. In r²SCAN, PBEsol and RPBE that flux has a lower activation energy along the boundary. They span 0.03 eV, or 5% of the largest."}, "log10_rates": {"about": "The common logarithm of (kT/h) exp(−E/kT), per second, with that migration barrier as E. The prefactor is assumed, and entropies and correlation are left out, so it may be off by a few powers of ten. It's for a defect that is already there.", "at_100_C": {"easiest direction": {"r²SCAN": -19.4, "PBEsol": -22.1, "RPBE": -18.3, "spread": 3.8}, "perfect crystal": {"r²SCAN": -17.8, "PBEsol": -18.8, "RPBE": -15.6, "spread": 3.2}}, "at_400_C": {"easiest direction": {"r²SCAN": -4.7, "PBEsol": -6.2, "RPBE": -4.1, "spread": 2.1}, "perfect crystal": {"r²SCAN": -3.8, "PBEsol": -4.4, "RPBE": -2.7, "spread": 1.7}}}}, "structures": {"of": "Cu in place of Ru, with one Ru vacancy, at the boundary, relaxed in r²SCAN", "cell_A": [[8.9491, 0.0, 0.0], [0.0, 9.4332, 0.0], [0.0, 0.0, 25.0331]], "boundary_at_z_A": 12.52, "symbols": "Al Al Al Al Al Al Al Al Al Al Al Al Ru Ru Ru Ru Ru Ru Ru Ru Ru Ru Ru Ru Al Al Al Al Al Al Al Al Al Al Al Al Al Al Al Al Al Al Al Al Al Al Al Al Al Al Al Al Al Al Al Al Al Al Al Al Al Al Al Al Al Al Al Al Al Al Al Al Al Al Al Al Al Al Al Al Al Al Al Al Al Al Al Al Al Al Ru Ru Ru Ru Ru Ru Ru Ru Ru Ru Ru Ru Ru Ru Ru Ru Ru Ru Ru Ru Ru Ru Ru Ru Ru Ru Ru Ru Ru Ru Ru Ru Ru Ru Ru Ru Ru Ru Ru Ru Ru Ru Ru Ru Ru Ru Ru Ru Ru Ru Ru Ru Ru Ru Ru Ru Ru Ru Ru Ru Ru Ru Ru Ru Cu", "lowest_form_A": [[0.0, 4.1, 0.86], [0.0, 0.98, 1.96], [0.0, 8.63, 23.53], [0.0, 1.79, 24.47], [2.98, 4.1, 0.86], [2.98, 0.98, 1.96], [2.98, 8.63, 23.53], [2.98, 1.79, 24.47], [5.97, 4.1, 0.86], [5.97, 0.98, 1.96], [5.97, 8.63, 23.53], [5.97, 1.79, 24.47], [1.49, 8.68, 0.61], [1.49, 5.92, 1.69], [1.49, 3.82, 23.87], [0.0, 6.54, 24.73], [4.47, 8.68, 0.61], [4.47, 5.92, 1.69], [4.47, 3.82, 23.87], [2.98, 6.54, 24.73], [7.46, 8.68, 0.61], [7.46, 5.92, 1.69], [7.46, 3.82, 23.87], [5.97, 6.54, 24.73], [-0.0, 7.76, 2.64], [0.0, 4.84, 3.63], [-0.0, 2.07, 4.55], [0.0, 8.61, 5.57], [0.02, 5.84, 6.42], [0.0, 2.98, 7.42], [0.01, 0.22, 8.34], [0.02, 6.73, 9.34], [-0.06, 4.0, 10.19], [-0.05, 1.12, 11.16], [0.02, 7.81, 11.99], [0.04, 5.22, 13.26], [0.01, 8.33, 14.52], [-0.01, 1.56, 15.02], [-0.01, 4.55, 16.12], [0.01, 7.32, 17.05], [-0.0, 0.82, 18.07], [-0.0, 3.57, 18.86], [-0.01, 6.49, 19.89], [-0.0, 9.28, 20.81], [0.0, 2.8, 21.81], [0.0, 5.47, 22.52], [2.98, 7.76, 2.64], [2.98, 4.84, 3.63], [2.98, 2.07, 4.55], [2.98, 8.61, 5.57], [2.97, 5.84, 6.42], [2.98, 2.98, 7.42], [2.98, 0.22, 8.34], [2.96, 6.73, 9.34], [3.05, 4.0, 10.19], [3.03, 1.12, 11.16], [2.97, 7.81, 11.99], [2.96, 5.22, 13.26], [2.98, 8.33, 14.52], [3.0, 1.56, 15.02], [3.0, 4.55, 16.12], [2.98, 7.32, 17.05], [2.99, 0.82, 18.07], [2.99, 3.57, 18.86], [2.99, 6.49, 19.89], [2.98, 9.28, 20.81], [2.98, 2.8, 21.81], [2.98, 5.47, 22.52], [5.97, 7.76, 2.65], [5.97, 4.84, 3.63], [5.97, 2.07, 4.55], [5.97, 8.6, 5.57], [5.97, 5.85, 6.41], [5.97, 3.0, 7.4], [5.97, 0.18, 8.31], [5.97, 6.74, 9.32], [5.97, 4.06, 10.07], [5.97, 0.9, 11.03], [5.97, 7.81, 11.97], [5.97, 5.31, 13.32], [5.97, 8.32, 14.51], [5.97, 1.57, 15.04], [5.97, 4.5, 16.03], [5.97, 7.31, 17.04], [5.97, 0.82, 18.06], [5.97, 3.57, 18.85], [5.97, 6.49, 19.89], [5.97, 9.28, 20.81], [5.97, 2.8, 21.81], [5.97, 5.47, 22.52], [1.49, 2.98, 2.56], [1.49, 0.13, 3.7], [1.49, 6.75, 4.51], [1.49, 3.92, 5.51], [1.49, 1.11, 6.44], [1.49, 7.71, 7.44], [1.49, 4.89, 8.33], [1.5, 2.11, 9.38], [1.49, 8.69, 10.22], [1.49, 5.76, 11.31], [1.5, 0.42, 13.11], [1.5, 3.48, 14.33], [1.5, 6.37, 15.04], [1.49, 9.27, 16.22], [1.49, 2.61, 16.96], [1.49, 5.48, 17.99], [1.49, 8.33, 18.94], [1.49, 1.76, 19.92], [1.49, 4.57, 20.74], [1.49, 7.42, 21.86], [1.49, 0.94, 22.7], [4.47, 2.98, 2.56], [4.47, 0.13, 3.7], [4.47, 6.75, 4.51], [4.47, 3.93, 5.51], [4.47, 1.11, 6.44], [4.47, 7.7, 7.43], [4.46, 4.92, 8.3], [4.5, 2.09, 9.34], [4.45, 8.63, 10.19], [4.5, 5.79, 11.34], [4.44, 3.42, 14.13], [4.51, 0.41, 13.12], [4.46, 6.36, 15.02], [4.48, 9.25, 16.22], [4.48, 2.62, 16.95], [4.49, 5.47, 17.97], [4.48, 8.33, 18.94], [4.47, 1.76, 19.91], [4.48, 4.57, 20.74], [4.47, 7.42, 21.87], [4.47, 0.94, 22.7], [7.46, 2.98, 2.56], [7.46, 0.13, 3.7], [7.46, 6.75, 4.51], [7.46, 3.93, 5.51], [7.46, 1.11, 6.44], [7.47, 7.7, 7.43], [7.48, 4.92, 8.29], [7.44, 2.09, 9.34], [7.49, 8.63, 10.18], [7.44, 5.79, 11.34], [5.97, 2.94, 12.24], [7.43, 0.41, 13.12], [7.5, 3.42, 14.13], [7.47, 6.36, 15.02], [7.46, 9.25, 16.22], [7.45, 2.62, 16.95], [7.45, 5.47, 17.97], [7.46, 8.33, 18.94], [7.46, 1.76, 19.91], [7.46, 4.57, 20.74], [7.46, 7.42, 21.86], [7.46, 0.94, 22.7], [1.49, 3.02, 11.95]], "top_of_the_easiest_route_A": [[0.0, 4.1, 0.86], [0.0, 0.98, 1.96], [0.0, 8.63, 23.53], [0.0, 1.79, 24.47], [2.98, 4.1, 0.86], [2.98, 0.98, 1.96], [2.98, 8.63, 23.53], [2.98, 1.79, 24.47], [5.97, 4.1, 0.86], [5.97, 0.98, 1.96], [5.97, 8.63, 23.53], [5.97, 1.79, 24.47], [1.49, 8.68, 0.61], [1.49, 5.92, 1.69], [1.49, 3.82, 23.87], [0.0, 6.54, 24.73], [4.47, 8.68, 0.61], [4.47, 5.92, 1.69], [4.47, 3.82, 23.87], [2.98, 6.54, 24.73], [7.46, 8.68, 0.61], [7.46, 5.92, 1.69], [7.46, 3.82, 23.87], [5.97, 6.54, 24.73], [0.0, 7.76, 2.63], [0.0, 4.82, 3.62], [0.0, 2.05, 4.54], [0.0, 8.58, 5.55], [0.0, 5.82, 6.37], [0.0, 2.93, 7.39], [0.0, 0.15, 8.31], [0.0, 6.66, 9.31], [0.01, 3.99, 10.04], [0.01, 0.89, 11.04], [0.0, 7.74, 11.97], [-0.01, 5.32, 13.32], [-0.0, 8.37, 14.48], [-0.0, 1.55, 14.73], [0.0, 4.8, 15.98], [-0.0, 7.4, 17.07], [-0.0, 0.59, 18.18], [-0.0, 3.71, 19.08], [-0.0, 6.49, 19.93], [-0.0, 9.26, 20.84], [-0.0, 2.82, 21.83], [-0.0, 5.48, 22.54], [2.98, 7.76, 2.63], [2.98, 4.82, 3.62], [2.99, 2.05, 4.54], [2.99, 8.58, 5.55], [2.98, 5.82, 6.37], [2.99, 2.93, 7.4], [2.99, 0.16, 8.31], [2.99, 6.66, 9.3], [2.98, 4.01, 10.01], [2.99, 0.86, 11.02], [2.97, 7.72, 11.99], [3.0, 5.31, 13.38], [3.04, 8.44, 14.52], [2.9, 1.66, 15.13], [2.9, 4.54, 16.14], [2.97, 7.38, 17.06], [2.92, 0.85, 18.07], [2.94, 3.6, 18.87], [3.01, 6.48, 19.89], [2.99, 9.31, 20.81], [2.99, 2.79, 21.8], [3.01, 5.48, 22.54], [5.97, 7.76, 2.63], [5.97, 4.82, 3.62], [5.97, 2.05, 4.54], [5.97, 8.58, 5.55], [5.97, 5.82, 6.37], [5.97, 2.93, 7.4], [5.97, 0.16, 8.32], [5.97, 6.66, 9.3], [5.98, 4.01, 10.01], [5.97, 0.87, 11.02], [5.99, 7.72, 11.99], [5.94, 5.32, 13.38], [5.9, 8.44, 14.52], [6.04, 1.65, 15.13], [6.03, 4.54, 16.15], [5.97, 7.38, 17.06], [6.02, 0.85, 18.07], [6.0, 3.6, 18.87], [5.94, 6.48, 19.89], [5.96, 9.31, 20.81], [5.96, 2.79, 21.8], [5.94, 5.48, 22.54], [1.49, 2.97, 2.55], [1.49, 0.11, 3.69], [1.49, 6.74, 4.49], [1.5, 3.9, 5.49], [1.5, 1.07, 6.44], [1.5, 7.66, 7.41], [1.49, 4.87, 8.24], [1.5, 2.04, 9.34], [1.5, 8.54, 10.18], [1.51, 5.69, 11.33], [1.55, 0.39, 13.06], [1.48, 3.51, 14.21], [1.52, 6.48, 15.03], [1.45, 9.36, 16.19], [1.45, 5.49, 17.97], [1.52, 8.3, 18.98], [1.44, 1.78, 19.89], [1.52, 4.6, 20.8], [1.5, 7.43, 21.88], [1.49, 0.95, 22.69], [4.47, 2.96, 2.55], [4.47, 0.12, 3.69], [4.48, 6.74, 4.49], [4.48, 3.9, 5.49], [4.48, 1.07, 6.44], [4.48, 7.66, 7.41], [4.48, 4.87, 8.24], [4.48, 2.06, 9.4], [4.48, 8.52, 10.2], [4.48, 5.64, 11.35], [3.16, 2.98, 12.21], [4.48, 0.78, 13.15], [4.47, 3.46, 14.36], [4.47, 6.43, 15.09], [4.47, 9.37, 16.25], [4.47, 2.66, 17.02], [4.47, 5.48, 17.97], [4.47, 8.36, 18.94], [4.47, 1.79, 19.88], [4.47, 4.57, 20.76], [4.47, 7.44, 21.86], [4.47, 0.94, 22.7], [7.46, 2.96, 2.55], [7.46, 0.11, 3.69], [7.46, 6.74, 4.49], [7.46, 3.89, 5.49], [7.46, 1.07, 6.44], [7.46, 7.66, 7.41], [7.47, 4.87, 8.24], [7.47, 2.04, 9.35], [7.46, 8.54, 10.18], [7.45, 5.69, 11.33], [5.79, 2.99, 12.21], [7.41, 0.4, 13.06], [7.44, 3.51, 14.25], [7.42, 6.48, 15.04], [7.5, 9.36, 16.19], [8.94, 2.63, 16.94], [7.49, 5.49, 17.97], [7.42, 8.3, 18.98], [7.5, 1.78, 19.89], [7.43, 4.6, 20.8], [7.45, 7.43, 21.88], [7.46, 0.95, 22.69], [-0.11, 2.94, 12.22]]}, "notes_on_the_results": {"doubts": ["For Cu in place of Ru, with one Ru vacancy, at the boundary: in this narrow cell it can travel through its periodic image, by a closed row of displaced atoms or by leaving a part of itself behind, which is no lone defect's route. Such forms, and the hops whose proposed paths do so, were set aside. ", "For Cu in place of Ru, with one Ru vacancy, at the boundary: its route along [1-30] passes a form with an atom on another element's site, and such routes weren't sought systematically."]}, "run_times": ["search for forms and paths on the learned potential PET-MAD, 2 runs (155 atoms): 2,796 to 4,180 s each on 16 vCPUs (AMD EPYC, Intel Xeon).", "r²SCAN relaxations of forms, paths and saddles in the DFT code, 19 runs (155 atoms): 13 to 168 s each on one H100.", "force constants on the learned potential PET-MAD, from which DFT's optimiser starts, 16 runs (155 atoms): 36 to 246 s each on 8 vCPUs (AMD EPYC, Intel Xeon).", "search for forms and paths on the learned potential PET-MAD, 16 runs (127 to 155 atoms): 3 to 2,430 s each on 8 vCPUs (AMD EPYC, Intel Xeon).", "r²SCAN single point, with a search for lower electronic states, in the DFT code, 21 runs (127 to 432 atoms): 33 to 190 s each on one H100.", "PBEsol stresses of the perfect crystal, for its lattice, in the DFT code (2 atoms): 5 s on 16 vCPUs (AMD EPYC).", "PBEsol single point, with a search for lower electronic states, in the DFT code, 7 runs (127 to 155 atoms): 19 to 21 s each on one H100.", "RPBE stresses of the perfect crystal, for its lattice, in the DFT code (2 atoms): 5 s on 16 vCPUs (AMD EPYC).", "RPBE single point, with a search for lower electronic states, in the DFT code, 7 runs (127 to 155 atoms): 19 to 24 s each on one H100.", "r²SCAN single point, with a search for lower electronic states, in the DFT code, 2 runs (128 to 156 atoms): 28 to 42 s each on one H200.", "PBEsol single point, with a search for lower electronic states, in the DFT code, 2 runs (128 to 156 atoms): 17 to 23 s each on one H200.", "RPBE single point, with a search for lower electronic states, in the DFT code, 2 runs (128 to 156 atoms): 17 to 27 s each on one H200.", "r²SCAN relaxations of forms, paths and saddles in the DFT code, 10 runs (127 atoms): 204 to 575 s each on 8 vCPUs (AMD EPYC, AMD EPYC 9755).", "r²SCAN relaxation (127 atoms): 112 s on 8 vCPUs (AMD EPYC).", "r²SCAN relaxation (431 atoms): 20 s on one H100."]}